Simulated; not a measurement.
{"material": "ZrC on c-BN(001)", "family": "contacts to nitride semiconductors", "design": {"semiconductor": "c-BN", "face": "(001)", "contact": "ZrC"}, "name": "ZrC on c-BN(001)", "semiconductor": "c-BN", "semiconductor_face": "(001)", "contact": "ZrC", "contact_structure": "rock salt", "contact_space_group": "Fm-3m", "spin": "none, so any magnetic order is left out", "terminating_element": null, "segregated_element": null, "method": "Periodic cells of alternating semiconductor and contact, each with two interfaces and its own orientation of the contact, which takes the strain. The learned potential PET-MAD chose each cell's endings and arrangement. Our DFT code then relaxed all but the semiconductor's middle in r²SCAN (PAW, 480 eV). A barrier joins r²SCAN's Fermi level to the bulk's HSE06 band edges through the electrostatic potential in that middle, with spin–orbit coupling in the valence edge. It and the interface energy are means of the cell's two interfaces. The interface energy is against the bulk semiconductor and the strained contact, whose strain energy is the learned potential's, at the chemical potentials given, which are in the middle of any range that is left free, and against the pure element for any added atoms. That with no reservoir has each cell at the potentials that favour it least, of those that the two crystals allow. A relaxation has settled once its forces are under 0.12 eV/Å and the next step promises under 0.03 eV, or once they are under 0.35 eV/Å and two steps have gained under 0.03 eV.", "check_against_measurements": {"summary": "This method failed its comparison with measurements on such contacts. Against published electron barriers of 13 contacts on GaN and AlN, it was 1.16 eV off (root mean square), though studies of n-type and p-type layers differ by more than that among themselves. Within one study, the difference between two contacts was 1.00 eV off, which is worse than the 0.42 eV of predicting none. AlGaN₂, BN, most compounds and interface energies are unchecked. That comparison came before the search was made to favour stoichiometric faces, and a rerun of most of its cases was still worse than predicting none. The calculated gaps of GaN and AlN are 3.15 and 5.61 eV, against a measured 3.43 (Liu et al., MRS Proceedings) and 6.02 (Physical Review B 82, 075208, 2010). So these values are this method's, and aren't known to be a real contact's.", "properties": {}}, "notes": ["with one cell, the barrier is that of the arrangement found, and another search could give a different one", "every interface is clean and at 0 K; the search lets the outer 3 to 4 Å of each crystal mix, which for a reactive metal can take up most or all of the contact, as that may be only 11 Å thick", "the search is short and can miss the lowest arrangement, and the barriers have no image lowering or band bending", "the k-mesh is shifted to leave out the zone's centre, so states at a band's very edge aren't sampled; a negative barrier means that the Fermi level lies in the band, and its size is rough", "VASP supplied the band edges' small steps from the k-mesh to the true extrema, and the spin–orbit shift", "in choosing the cells, any more or less N than a stoichiometric face has was priced at whichever end of the semiconductor's range of chemical potentials favours it least"], "electron_barrier_eV": 3.46, "hole_barrier_eV": 2.32, "hse06_band_gap_eV": 5.78, "interface_energy_J_per_m2": 4.4, "interface_energy_with_no_reservoir_J_per_m2": 4.56, "values_are": "means over the cells", "cells_without_a_result": 0, "barrier_standard_error_eV": 0.45, "barrier_standard_error_is": "from the difference between a cell's two interfaces", "chemical_potentials_against_the_elements_eV": {"B": -1.32, "N": -1.32, "Zr": -1.07, "C": -1.07}, "cells": [{"contact_face": "(100)", "contact_strains_percent": [-3.0, -3.0], "area_angstrom2": 52.2, "formula": "C29B71N71Zr30", "electron_barrier_eV": 3.46, "hole_barrier_eV": 2.32, "interface_energy_J_per_m2": 4.4, "rough_electron_barriers_at_the_semiconductors_upper_and_lower_faces_from_the_field_in_its_middle_eV": [3.01, 3.91], "k_mesh": [4, 4, 1], "largest_force_eV_per_angstrom": 0.293, "relaxation_settled": true, "thickest_mixed_layer_angstrom": 0.0, "contact_atoms": 59, "contact_atoms_over_3.6_angstrom_from_the_semiconductors": 40, "structure_from_the_learned_potential": {"lattice_angstrom": [[5.11, 5.11, 0.0], [-5.11, 5.11, 0.0], [-2.924, -1.514, 30.948]], "species": ["C", "Zr", "C", "Zr", "C", "Zr", "Zr", "Zr", "C", "C", "Zr", "Zr", "C", "C", "C", "C", "Zr", "Zr", "Zr", "B", "B", "B", "B", "N", "N", "N", "N", "N", "N", "N", "N", "B", "B", "B", "B", "B", "B", "B", "B", "N", "N", "N", "N", "N", "N", "N", "N", "B", "B", "B", "B", "B", "B", "B", "B", "N", "N", "N", "N", "N", "N", "N", "N", "B", "B", "B", "B", "B", "B", "B", "B", "N", "N", "N", "N", "N", "N", "N", "N", "B", "B", "B", "B", "B", "B", "B", "B", "N", "N", "N", "N", "N", "N", "N", "N", "B", "B", "B", "B", "B", "B", "B", "B", "N", "N", "N", "N", "N", "N", "N", "N", "B", "B", "B", "B", "B", "B", "B", "B", "N", "N", "N", "N", "N", "N", "N", "N", "B", "B", "B", "B", "B", "B", "B", "B", "N", "N", "N", "N", "N", "N", "N", "N", "B", "B", "B", "B", "B", "B", "B", "B", "N", "N", "N", "N", "N", "N", "N", "B", "B", "B", "Zr", "Zr", "Zr", "C", "C", "C", "C", "Zr", "C", "Zr", "Zr", "Zr", "C", "Zr", "Zr", "C", "Zr", "C", "C", "C", "Zr", "Zr", "Zr", "Zr", "Zr", "C", "C", "C", "C", "C", "Zr", "Zr", "Zr", "Zr", "Zr", "C", "C", "C", "C", "C"], "cartesian_positions_angstrom": [[-1.546, 5.036, -10.996], [0.448, 6.059, -11.066], [1.481, 4.003, -10.964], [-0.584, 3.003, -11.001], [0.466, 0.939, -10.924], [3.527, 5.042, -10.989], [-2.554, 7.03, -10.99], [-3.589, 4.009, -10.956], [2.509, 7.072, -10.878], [-0.54, 8.091, -10.867], [1.435, 3.94, -8.803], [0.466, 0.909, -8.67], [-3.591, 4.058, -8.638], [-2.559, 7.15, -8.62], [-0.599, 2.952, -8.55], [3.481, 5.009, -8.547], [-0.53, 8.139, -8.565], [2.561, 7.141, -8.539], [-1.494, 5.129, -7.836], [2.829, 5.055, -7.135], [-2.588, 7.518, -7.124], [-3.783, 3.945, -7.118], [-0.151, 2.672, -7.061], [-0.09, 6.393, -6.432], [2.517, 3.78, -6.401], [2.567, 6.262, -6.375], [0.02, 1.388, -6.353], [0.112, 8.94, -6.312], [-2.591, 3.82, -6.272], [-0.039, 3.849, -6.257], [-2.553, 6.414, -6.215], [1.219, 6.357, -5.572], [-1.266, 1.282, -5.466], [-1.244, 6.405, -5.433], [-1.148, 8.94, -5.43], [1.262, 1.275, -5.418], [-1.311, 3.84, -5.389], [1.233, 3.842, -5.389], [1.281, 8.925, -5.286], [3.851, 5.11, -4.554], [1.259, 5.113, -4.546], [-1.251, 7.682, -4.523], [-1.297, 2.548, -4.521], [1.279, 7.625, -4.519], [1.273, 2.559, -4.5], [-1.288, 5.118, -4.5], [-3.848, 5.118, -4.484], [5.101, 5.116, -3.598], [-0.007, 2.553, -3.609], [-2.558, 2.534, -3.608], [-2.554, 5.125, -3.594], [2.559, 2.56, -3.613], [2.549, 5.115, -3.634], [-0.002, 5.113, -3.614], [0.008, 7.654, -3.606], [0.0, 1.278, -2.71], [0.0, 3.832, -2.71], [-2.555, 3.832, -2.71], [-2.555, 6.387, -2.71], [2.555, 3.832, -2.71], [2.555, 6.387, -2.71], [0.0, 6.387, -2.71], [0.0, 8.942, -2.71], [-3.832, 3.832, -1.807], [1.278, 1.278, -1.807], [3.832, 6.387, -1.807], [-1.278, 3.832, -1.807], [-1.278, 6.387, -1.807], [3.832, 3.832, -1.807], [1.278, 3.832, -1.807], [1.278, 6.387, -1.807], [-3.832, 5.11, -0.903], [1.278, 2.555, -0.903], [-1.278, 2.555, -0.903], [-1.278, 5.11, -0.903], [-1.278, 7.665, -0.903], [3.832, 5.11, -0.903], [1.278, 5.11, -0.903], [1.278, 7.665, -0.903], [-2.555, 2.555, 0.0], [-2.555, 5.11, 0.0], [5.11, 5.11, 0.0], [0.0, 2.555, 0.0], [0.0, 5.11, 0.0], [0.0, 7.665, 0.0], [2.555, 2.555, 0.0], [2.555, 5.11, 0.0], [-2.555, 3.832, 0.903], [-2.555, 6.387, 0.903], [0.0, 1.278, 0.903], [0.0, 3.832, 0.903], [0.0, 6.387, 0.903], [0.0, 8.942, 0.903], [2.555, 3.832, 0.903], [2.555, 6.387, 0.903], [3.832, 6.387, 1.807], [-1.278, 3.832, 1.807], [-3.832, 3.832, 1.807], [1.278, 1.278, 1.807], [1.278, 3.832, 1.807], [1.278, 6.387, 1.807], [-1.278, 6.387, 1.807], [3.832, 3.832, 1.807], [-1.278, 2.555, 2.71], [-1.278, 5.11, 2.71], [-3.832, 5.11, 2.71], [1.278, 2.555, 2.71], [1.278, 5.11, 2.71], [1.278, 7.665, 2.71], [-1.278, 7.665, 2.71], [3.832, 5.11, 2.71], [5.111, 5.103, 3.6], [0.001, 2.561, 3.603], [2.557, 7.661, 3.608], [-2.554, 5.104, 3.6], [2.554, 2.548, 3.599], [2.554, 5.111, 3.602], [0.001, 5.108, 3.6], [0.0, 7.657, 3.603], [2.555, 3.834, 4.5], [0.004, 8.937, 4.498], [-0.001, 1.278, 4.506], [-2.553, 6.375, 4.506], [2.549, 6.385, 4.514], [-0.0, 6.375, 4.516], [-2.55, 3.83, 4.505], [0.004, 3.84, 4.513], [3.834, 3.836, 5.38], [-1.274, 1.299, 5.39], [-3.84, 6.357, 5.385], [-1.267, 6.354, 5.394], [1.287, 8.938, 5.402], [1.264, 6.395, 5.409], [1.277, 3.841, 5.402], [-1.27, 3.833, 5.42], [-1.284, 7.674, 6.282], [3.821, 5.108, 6.3], [-3.821, 5.1, 6.307], [1.282, 7.667, 6.3], [1.282, 2.583, 6.309], [-1.267, 2.553, 6.321], [-1.265, 5.107, 6.346], [1.274, 5.077, 6.359], [-2.55, 7.416, 6.97], [2.553, 5.403, 7.056], [2.553, 7.6, 7.213], [-2.533, 5.103, 7.22], [5.095, 5.105, 7.218], [-0.001, 7.636, 7.252], [0.003, 2.528, 7.274], [-0.012, 5.14, 7.404], [-2.533, 6.489, 8.059], [-0.069, 8.954, 8.056], [2.566, 6.369, 8.071], [0.11, 1.227, 8.132], [0.028, 6.46, 8.183], [-0.065, 3.761, 8.197], [-2.616, 3.876, 8.232], [1.379, 1.373, 8.889], [-1.306, 3.438, 8.947], [1.062, 8.855, 8.956], [-1.335, 7.457, 9.837], [1.602, 6.45, 9.995], [4.574, 5.555, 10.25], [-1.429, 2.606, 10.3], [-3.502, 6.59, 10.394], [0.724, 8.564, 10.42], [2.66, 4.463, 10.423], [0.634, 3.575, 10.52], [-0.457, 5.546, 10.604], [-2.438, 4.596, 10.737], [2.674, 4.536, 12.772], [0.575, 8.59, 12.795], [-0.414, 0.455, 12.72], [-1.446, 2.464, 12.831], [-3.485, 6.617, 12.852], [0.611, 3.512, 12.828], [-0.382, 5.609, 12.878], [1.651, 6.581, 12.867], [-2.469, 4.539, 12.889], [-1.436, 7.606, 12.896], [0.614, 3.52, 15.213], [-0.413, 0.447, 15.202], [-1.435, 7.615, 15.221], [-2.459, 4.538, 15.215], [1.643, 6.581, 15.211], [0.61, 8.633, 15.21], [-0.409, 5.555, 15.242], [-1.427, 2.491, 15.195], [2.658, 4.542, 15.227], [-3.486, 6.582, 15.215], [-1.426, 2.483, 17.584], [2.658, 4.538, 17.599], [-3.475, 6.594, 17.59], [0.605, 8.624, 17.576], [-0.406, 5.563, 17.596], [-1.435, 7.601, 17.616], [-2.449, 4.543, 17.633], [1.635, 6.577, 17.618], [0.612, 3.512, 17.624], [-0.407, 0.452, 17.603]]}, "structure_relaxed_in_r2scan": {"lattice_angstrom": [[5.11, 5.11, 0.0], [-5.11, 5.11, 0.0], [-2.937, -1.49, 30.89]], "species": ["C", "Zr", "C", "Zr", "C", "Zr", "Zr", "Zr", "C", "C", "Zr", "Zr", "C", "C", "C", "C", "Zr", "Zr", "Zr", "B", "B", "B", "B", "N", "N", "N", "N", "N", "N", "N", "N", "B", "B", "B", "B", "B", "B", "B", "B", "N", "N", "N", "N", "N", "N", "N", "N", "B", "B", "B", "B", "B", "B", "B", "B", "N", "N", "N", "N", "N", "N", "N", "N", "B", "B", "B", "B", "B", "B", "B", "B", "N", "N", "N", "N", "N", "N", "N", "N", "B", "B", "B", "B", "B", "B", "B", "B", "N", "N", "N", "N", "N", "N", "N", "N", "B", "B", "B", "B", "B", "B", "B", "B", "N", "N", "N", "N", "N", "N", "N", "N", "B", "B", "B", "B", "B", "B", "B", "B", "N", "N", "N", "N", "N", "N", "N", "N", "B", "B", "B", "B", "B", "B", "B", "B", "N", "N", "N", "N", "N", "N", "N", "N", "B", "B", "B", "B", "B", "B", "B", "B", "N", "N", "N", "N", "N", "N", "N", "B", "B", "B", "Zr", "Zr", "Zr", "C", "C", "C", "C", "Zr", "C", "Zr", "Zr", "Zr", "C", "Zr", "Zr", "C", "Zr", "C", "C", "C", "Zr", "Zr", "Zr", "Zr", "Zr", "C", "C", "C", "C", "C", "Zr", "Zr", "Zr", "Zr", "Zr", "C", "C", "C", "C", "C"], "cartesian_positions_angstrom": [[-1.579, 5.019, -10.962], [0.429, 6.035, -11.026], [1.453, 3.993, -10.907], [-0.6, 2.973, -10.965], [0.448, 0.91, -10.874], [3.508, 5.019, -10.948], [-2.588, 7.019, -10.946], [-3.626, 3.984, -10.937], [2.489, 7.057, -10.87], [-0.568, 8.066, -10.854], [1.406, 3.932, -8.749], [0.418, 0.874, -8.604], [-3.601, 4.038, -8.627], [-2.589, 7.153, -8.592], [-0.631, 2.915, -8.545], [3.467, 4.984, -8.548], [-0.543, 8.085, -8.514], [2.529, 7.146, -8.497], [-1.535, 5.11, -7.864], [2.873, 5.05, -7.114], [-2.586, 7.511, -7.09], [-3.773, 3.932, -7.115], [-0.184, 2.658, -7.054], [-0.117, 6.407, -6.437], [2.551, 3.771, -6.395], [2.562, 6.264, -6.381], [-0.006, 1.382, -6.35], [0.13, 8.973, -6.308], [-2.586, 3.814, -6.274], [-0.01, 3.858, -6.302], [-2.578, 6.39, -6.222], [1.204, 6.356, -5.576], [-1.276, 1.285, -5.462], [-1.26, 6.407, -5.444], [-1.156, 8.933, -5.428], [1.25, 1.272, -5.416], [-1.304, 3.842, -5.398], [1.232, 3.845, -5.4], [1.291, 8.932, -5.291], [3.849, 5.108, -4.545], [1.265, 5.11, -4.544], [-1.256, 7.686, -4.512], [-1.297, 2.549, -4.514], [1.279, 7.631, -4.517], [1.273, 2.565, -4.506], [-1.282, 5.114, -4.502], [-3.844, 5.119, -4.475], [5.108, 5.113, -3.6], [-0.005, 2.555, -3.613], [-2.563, 2.536, -3.615], [-2.552, 5.121, -3.601], [2.557, 2.567, -3.618], [2.549, 5.112, -3.636], [-0.005, 5.109, -3.622], [0.01, 7.654, -3.613], [0.0, 1.278, -2.71], [0.0, 3.832, -2.71], [-2.555, 3.832, -2.71], [-2.555, 6.387, -2.71], [2.555, 3.832, -2.71], [2.555, 6.387, -2.71], [0.0, 6.387, -2.71], [0.0, 8.942, -2.71], [-3.832, 3.832, -1.807], [1.278, 1.278, -1.807], [3.832, 6.387, -1.807], [-1.278, 3.832, -1.807], [-1.278, 6.387, -1.807], [3.832, 3.832, -1.807], [1.278, 3.832, -1.807], [1.278, 6.387, -1.807], [-3.832, 5.11, -0.903], [1.278, 2.555, -0.903], [-1.278, 2.555, -0.903], [-1.278, 5.11, -0.903], [-1.278, 7.665, -0.903], [3.832, 5.11, -0.903], [1.278, 5.11, -0.903], [1.278, 7.665, -0.903], [-2.555, 2.555, 0.0], [-2.555, 5.11, 0.0], [5.11, 5.11, 0.0], [0.0, 2.555, 0.0], [0.0, 5.11, 0.0], [0.0, 7.665, 0.0], [2.555, 2.555, 0.0], [2.555, 5.11, 0.0], [-2.555, 3.832, 0.903], [-2.555, 6.387, 0.903], [0.0, 1.278, 0.903], [0.0, 3.832, 0.903], [0.0, 6.387, 0.903], [0.0, 8.942, 0.903], [2.555, 3.832, 0.903], [2.555, 6.387, 0.903], [3.832, 6.387, 1.807], [-1.278, 3.832, 1.807], [-3.832, 3.832, 1.807], [1.278, 1.278, 1.807], [1.278, 3.832, 1.807], [1.278, 6.387, 1.807], [-1.278, 6.387, 1.807], [3.832, 3.832, 1.807], [-1.278, 2.555, 2.71], [-1.278, 5.11, 2.71], [-3.832, 5.11, 2.71], [1.278, 2.555, 2.71], [1.278, 5.11, 2.71], [1.278, 7.665, 2.71], [-1.278, 7.665, 2.71], [3.832, 5.11, 2.71], [5.11, 5.102, 3.604], [0.001, 2.559, 3.61], [2.555, 7.668, 3.609], [-2.554, 5.095, 3.606], [2.554, 2.547, 3.609], [2.553, 5.117, 3.608], [0.001, 5.11, 3.611], [-0.0, 7.665, 3.609], [2.551, 3.838, 4.503], [0.001, 8.941, 4.51], [-0.001, 1.276, 4.51], [-2.552, 6.368, 4.51], [2.553, 6.394, 4.514], [0.0, 6.382, 4.523], [-2.546, 3.826, 4.518], [0.005, 3.839, 4.518], [3.825, 3.837, 5.394], [-1.275, 1.301, 5.403], [-3.839, 6.354, 5.392], [-1.268, 6.356, 5.411], [1.284, 8.931, 5.419], [1.267, 6.401, 5.424], [1.279, 3.847, 5.421], [-1.264, 3.831, 5.441], [-1.292, 7.675, 6.295], [3.822, 5.111, 6.304], [-3.825, 5.098, 6.305], [1.274, 7.664, 6.316], [1.28, 2.583, 6.314], [-1.271, 2.553, 6.33], [-1.275, 5.105, 6.353], [1.28, 5.085, 6.372], [-2.554, 7.417, 6.986], [2.559, 5.394, 7.08], [2.543, 7.597, 7.236], [-2.539, 5.111, 7.23], [5.096, 5.116, 7.223], [-0.017, 7.633, 7.274], [0.006, 2.54, 7.284], [-0.014, 5.151, 7.41], [-2.541, 6.475, 8.05], [-0.092, 8.964, 8.06], [2.595, 6.36, 8.083], [0.107, 1.247, 8.123], [0.024, 6.462, 8.202], [-0.082, 3.771, 8.199], [-2.63, 3.859, 8.236], [1.374, 1.38, 8.878], [-1.32, 3.434, 8.943], [1.04, 8.852, 8.943], [-1.375, 7.473, 9.891], [1.558, 6.47, 9.993], [4.527, 5.577, 10.157], [-1.456, 2.618, 10.309], [-3.537, 6.607, 10.383], [0.674, 8.569, 10.394], [2.612, 4.476, 10.405], [0.608, 3.579, 10.508], [-0.49, 5.533, 10.574], [-2.493, 4.605, 10.702], [2.646, 4.55, 12.736], [0.552, 8.602, 12.767], [-0.463, 0.46, 12.698], [-1.474, 2.475, 12.797], [-3.528, 6.617, 12.819], [0.591, 3.513, 12.793], [-0.422, 5.616, 12.837], [1.605, 6.587, 12.832], [-2.504, 4.549, 12.838], [-1.453, 7.616, 12.85], [0.575, 3.527, 15.183], [-0.446, 0.452, 15.18], [-1.476, 7.622, 15.178], [-2.496, 4.544, 15.19], [1.607, 6.584, 15.17], [0.574, 8.64, 15.193], [-0.449, 5.553, 15.21], [-1.47, 2.501, 15.173], [2.62, 4.543, 15.203], [-3.52, 6.588, 15.183], [-1.462, 2.489, 17.548], [2.617, 4.546, 17.556], [-3.515, 6.598, 17.558], [0.568, 8.626, 17.548], [-0.443, 5.568, 17.554], [-1.47, 7.609, 17.582], [-2.487, 4.544, 17.613], [1.594, 6.583, 17.587], [0.576, 3.513, 17.594], [-0.45, 0.463, 17.577]]}}], "notes_on_the_results": {"notes": ["the search could add or remove atoms at the chemical potentials given, as if from a reservoir, and the interface energy includes what that gained; had the two crystals been their only source, with pure elements left over, the same cells would give 4.56 J/m², or less if those elements reacted in turn"]}, "run_times": ["structure search with the learned potential PET-MAD (201 atoms): 1,232 s on 16 vCPUs (AMD EPYC).", "r²SCAN relaxation in our DFT code (201 atoms): 448 s on 16 vCPUs (Intel Xeon).", "r²SCAN single point in our DFT code (201 atoms): 473 s on 16 vCPUs (Intel Xeon)."]}